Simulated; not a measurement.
{"formula": "CuGeO3", "space_group": "P-1", "property": "refractive index and optical absorption", "method": {"name": "r²SCAN by independent particles, moved to HSE06's gap, without excitons, local fields, phonons or spin–orbit coupling", "program": "dft", "known_error": "We have no test on magnets, and in our tests on 54 other crystals with direct gaps over 1.2 eV, it missed the refractive index measured below the gap by 3% on average."}, "notes": ["The onsets share the error of HSE06's gap. In our tests on nine magnetic oxides of copper, HSE06's gap was always wider than the measured one, by 1.4 eV on average.", "The remaining notes are on the crystal's structure and ground state.", "r²SCAN can choose the wrong magnetic order, or give one to a crystal that really has none."], "caution": "Some of these results are doubtful; see the notes after them.", "values": {"refractive_index_at_long_wavelengths": 1.88, "electronic_permittivity": 3.55, "refractive_index_at_589_nm": 1.92, "refractive_index_at_589_nm_by_polarisation": {"at 24° from c": 1.82, "at 28° from b": 1.96, "at 51° from a": 1.99}, "birefringence_at_long_wavelengths": 0.148, "birefringence_at_589_nm": 0.168, "abbe_number": 30, "onset_of_direct_absorption_at_1_per_μm_eV": 3.97, "onset_above_band_gap_eV": 0.11, "onset_of_direct_absorption_at_10_per_μm_eV": 4.35, "direct_absorption_at_589_nm_per_μm": 0, "efficiency_of_an_ideal_solar_cell_0.5_μm_thick_by_direct_absorption_percent": 0.0}, "measured": ["Measured on CuGeO3 (Pmma): electronic permittivity 3 (along y).", "Measured on CuGeO3 (Pmma): electronic permittivity 3.5 (along x)."], "structure": {"cell": {"a": 5.106, "b": 6.295, "c": 7.36, "alpha": 86.75, "beta": 76.26, "gamma": 82.17}, "sites": [["Cu", "2i", 0.2453, 0.0926, 0.3978], ["Cu", "2i", 0.25, 0.718, 0.7668], ["Ge", "2i", 0.2035, 0.6109, 0.2874], ["Ge", "2i", 0.2739, 0.1971, 0.8952], ["O", "2i", 0.0977, 0.1444, 0.1181], ["O", "2i", 0.0977, 0.4253, 0.7885], ["O", "2i", 0.1213, 0.8061, 0.4595], ["O", "2i", 0.372, 0.3749, 0.3602], ["O", "2i", 0.3788, 1.0004, 0.725], ["O", "2i", 0.4234, 0.7063, 0.0863]], "relaxed_in": "r²SCAN", "starting_structure": "a calculated one from the Alexandria database"}, "ground_state": {"method": "r²SCAN", "program": "dft", "energy_above_hull_meV_per_atom": 62, "magnetic_order": "antiferromagnetic"}, "notes_on_the_results": {"notes": ["Every transition is moved up by 2.60 eV, which makes the least direct gap 3.94 eV, as in HSE06. The band gap in HSE06 is 3.86 eV, and without phonons nothing is absorbed between the two.", "The transition across r²SCAN's least direct gap is forbidden or nearly so: its Kane energy 2|p|²/m is under 0.01 eV. No transition at that point up to 3.0 eV higher has a mean Kane energy of 1 eV.", "Some polarisation reaches 1 per μm at 3.95 eV, and at 4.10 eV all of them do, a spread of 0.16 eV. The first polarisation lies at 12° from c and the last at 38° from a, 88° apart.", "Up to 11 eV, the mean ε₂, smoothed by 0.1 eV, has peaks of 1.8 at 4.7 eV and 2.8 at 7.5 eV.", "The shift exceeds the gap that it corrects, so the strength of the absorption near the edge is uncertain. Where that absorption is strong, the index is uncertain too, even at long wavelengths. In a magnet one shift for all transitions is crude, and those within an ion's own shell, which colour many such crystals, are missing.", "The remaining notes are on the crystal's structure and ground state.", "Another structure of this formula, a measured one (COD 1539510) in space group Pmma, lies 25 meV per atom below the crystal.", "Without a U, the gap in r²SCAN of a compound with moments on an open d shell can be several times too narrow."]}, "run_times": {"this_property": ["HSE06 single point with band energies (40 atoms, 24 k-points, bands at 7 k-points, spin-polarised): 87 s on 32 vCPUs (AMD EPYC).", "r²SCAN single point with independent-particle optics (40 atoms, 96 k-points, 309 bands, k·p interpolation between the k-points, spin-polarised): 2.1 min on 16 vCPUs (AMD EPYC).", "r²SCAN single point with independent-particle optics (40 atoms, 96 k-points, 1 k-point for the optics, 50 empty bands, spin-polarised): 99 s on 16 vCPUs (AMD EPYC).", "Together these used 1.8 vCPU-hours."]}}